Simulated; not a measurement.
{"formula": "CaSnN2", "space_group": "I-42d", "property": "refractive index and optical absorption", "method": {"name": "r²SCAN by independent particles, moved to HSE06's gap, without excitons, local fields, phonons or spin–orbit coupling", "program": "dft", "known_error": "In our tests on 54 crystals with direct gaps over 1.2 eV, it missed the refractive index measured below the gap by 3% on average, while Abbe numbers were about a quarter too high, and absorption near the edge was often only half the measured."}, "notes": ["The onsets share the error of HSE06's gap. In our tests on 150 semiconductors to which it gave 1 to 4 eV, HSE06 missed the measured gap by 0.3 eV on average, and was up to about 1 eV too narrow in ionic ones.", "The remaining notes are on the crystal's structure and ground state.", "The gap in r²SCAN is typically 20 to 30% too narrow, by our tests."], "structure": {"cell": {"a": 5.647, "c": 7.919}, "sites": [["Ca", "4a", 0, 0, 0], ["Sn", "4b", 0, 0, 0.5], ["N", "8d", 0.2964, 0.25, 0.125]], "relaxed_in": "r²SCAN", "starting_structure": "a calculated one from the Alexandria database"}, "values": {"refractive_index_at_long_wavelengths": 2.34, "electronic_permittivity": 5.45, "refractive_index_at_589_nm": 2.49, "refractive_index_at_589_nm_by_polarisation": {"across c": 2.48, "along c": 2.52}, "birefringence_at_long_wavelengths": 0.048, "birefringence_at_589_nm": 0.042, "abbe_number": null, "onset_of_direct_absorption_at_1_per_μm_eV": 2.36, "onset_above_band_gap_eV": 0.04, "onset_of_direct_absorption_at_10_per_μm_eV": 3.43, "direct_absorption_at_589_nm_per_μm": 0, "efficiency_of_an_ideal_solar_cell_0.5_μm_thick_by_direct_absorption_percent": 14.4}, "ground_state": {"method": "r²SCAN", "program": "dft", "energy_above_hull_meV_per_atom": 48, "magnetic_order": "none"}, "notes_on_the_results": {"notes": ["Every transition is moved up by 0.60 eV, which makes the least direct gap 2.31 eV, as in HSE06. That is also its band gap.", "The transition across r²SCAN's least direct gap, at Γ, is allowed: its Kane energy 2|p|²/m is 2.30 eV, as a mean over polarisations (0.00 across c and 6.9 along c).", "Some polarisation reaches 1 per μm at 2.32 eV, and at 2.86 eV all of them do, a spread of 0.54 eV. By axis, it is first reached at 2.86 eV across c and 2.32 eV along c.", "Up to 9 eV, the mean ε₂, smoothed by 0.1 eV, has peaks of 6.4 at 5.6 eV and 8.8 at 6.4 eV.", "The mean index rises by 0.1450 from 656 to 486 nm, for an Abbe number of 10.3, which doesn't count, since the crystal absorbs at or near those wavelengths.", "Sunlight (AM1.5G) offers 8.7 mA/cm² above the band gap of 2.31 eV, of which a film 500 nm thick on a mirror, with no reflection at its front, absorbs 7.8. With only the radiative loss of a perfect absorber with that gap, a film's efficiency would be 14.4%.", "The remaining notes are on the crystal's structure and ground state.", "The crystal lies 48 meV per atom above another structure of this formula, one from Alexandria in space group R-3m."]}, "run_times": {"this_property": ["HSE06 single point with band energies (8 atoms, 75 k-points, bands at 2 k-points): 10 s on 16 vCPUs (AMD EPYC).", "r²SCAN single point with independent-particle optics (8 atoms, 5×5×5 k-mesh, 71 bands, k·p interpolation between the k-points): 32 s on 4 vCPUs (Intel Xeon).", "r²SCAN single point with independent-particle optics (8 atoms, 5×5×5 k-mesh, 1 k-point for the optics, 23 empty bands): 10 s on 4 vCPUs (Intel Xeon).", "Together these used 5.5 vCPU-minutes."]}}